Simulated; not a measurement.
{"formula": "Pd5GaAl2", "space_group": "Pbam", "property": "optical response and colour of a metal", "method": {"name": "r²SCAN", "program": "dft", "known_error": "In our tests on 21 metals, its reflectance near 633 nm missed the measured one by 4 percentage points in the median, but by 19 to 28 in copper, TiN and AuAl₂, and in an earlier test by 38 in VN."}, "notes": ["The spectrum is that of independent particles, without local fields or spin–orbit coupling. The free electrons' damping isn't calculated, but taken as 0.1 eV. The transitions between bands are smeared by 0.1 eV, and their lifetimes, which would smooth peaks and dips, are left out.", "A reflectance is a flat surface's at normal incidence, and the colour is that of its mirror reflection in daylight. They and ε are means over polarisations. The film is free-standing and has that mean ε, and the sunlight is AM1.5G. The sphere is far smaller than the wavelength, and a value for a range is a mean over photon energy.", "The lowest plasmon is taken as the first energy at which ε₁ rises through zero with an ε₂ under 2, or under 5 if that zero is sharp. The strongest peak of energy loss can lie far higher. Over 8 eV ε₁ often grazes zero, so the plasmon can be many eV wide, and another zero could have counted. Its energy hasn't been tested against measurement."], "values": {"unscreened_plasma_energy_of_free_electrons_eV": 3.82, "least_unscreened_plasma_energy_over_polarisations_eV": 3.63, "polarisation_of_plasmon_and_onset": "along c", "lowest_plasmon_eV": 17.05, "interband_onset_eV": null, "reflectance_percent": {"450 nm": 53, "550 nm": 58, "633 nm": 62, "650 nm": 62}, "permittivity_at_633_nm": {"ε1": -7.6, "ε2": 18}, "interband_ε2": {"0.5 eV": 55, "0.75 eV": 66, "1 eV": 56, "1.25 eV": 34, "1.5 eV": 25, "2 eV": 17, "3 eV": 9.4, "5 eV": 6.0}, "plasmonic_quality_−ε1/ε2_at_633_nm": 0.41, "colour_CIELAB": {"L*": 81, "a*": 0, "b*": 5, "C*": 5}, "sunlight_absorbed_by_an_opaque_piece_percent": 37, "daylight_through_a_10_nm_film_percent": 27, "width_of_hyperbolic_range_eV": 0.0, "absorption_of_a_small_sphere_in_water_um2_per_um3": {"400 to 700 nm": 21, "700 to 1350 nm": 4.6}, "mean_interband_ε2_from_800_to_2500_nm": 48}, "structure": {"cell": {"a": 5.411, "b": 10.541, "c": 4.031}, "sites": [["Pd", "2a", 0, 0, 0], ["Pd", "4g", 0.0943, 0.2667, 0], ["Pd", "4h", 0.1892, 0.6062, 0.5], ["Ga", "2c", 0, 0.5, 0], ["Al", "4h", 0.1594, 0.8559, 0.5]], "relaxed_in": "r²SCAN", "starting_structure": "a calculated one from the Alexandria database"}, "ground_state": {"method": "r²SCAN", "program": "dft", "energy_above_hull_meV_per_atom": 6, "magnetic_order": "none"}, "notes_on_the_results": {"notes": ["The free electrons' plasma energy is 3.82 eV (3.6 along a, 3.7 along b and 4.1 along c). The plasmon is given for light polarised along c, where the crystal conducts best. That polarisation's ε₁ first rises through zero at 0.67 eV, but with an ε₂ of 56 that is too damped to count as a plasmon. The lowest zero that is sharp, or has little loss, is the plasmon at 17.05 eV.", "Up to 8 eV, the mean ε₂ of the transitions between bands has a local peak of 69 at 0.8 eV. For light polarised along c, the ε₂ of the transitions between bands is already over 1 at 0.3 eV, the lowest energy that is looked at, so no onset is given. A clear window, in which it stays under 1 just above the plasmon, is looked for only where the plasmon lies under 5 eV.", "At 633 nm, by axis, ε is −4.0 + 18i along a, −12 + 19i along b and −6.9 + 18i along c. Depending on the polarisation, it reflects 57% along a, 67% along b and 61% along c, a contrast of 11 points by the unrounded values.", "The absorption of a small sphere of it in water has no strong, clear peak between 0.5 and 5 eV, but rises to 57 μm² per μm³ by 5 eV. The sphere's plasmon needs ε₁ near −3.5 and a small ε₂.", "From 3.95 eV to 4.44 eV, ε₁ is negative for one polarisation and positive for another, and that is the widest of several such stretches. But to count as hyperbolic it has to be larger in size than ε₂ in both, and no such range is 0.05 eV wide. Within that stretch it comes nearest at 4.35 eV, where ε is 0.09 + 6.2i along a, −0.26 + 6.2i along b and 0.25 + 6.6i along c."]}, "run_times": {"this_property": ["r²SCAN single point with independent-particle optics (16 atoms, 252 k-points, 126-point k-mesh for the optics, 233 bands, k·p interpolation between the k-points): 4.0 min on 4 vCPUs (AMD EPYC)."]}}